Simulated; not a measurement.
{"formula": "Mo4Fe3", "space_group": "P6/mmm", "property": "relaxed structure and formation energy", "method": {"name": "r²SCAN", "program": "dft", "known_error": "On magnetic metals in our tests, it missed measured formation enthalpies by 0.08 eV per atom and volumes by 2% on average. Its competing phases and elements may have used any of our builds. Put on one zero, their energies agreed within 0.13 meV per atom in nine of ten, but about one magnetic run in fifty ended in another state."}, "notes": ["A learned potential took the relaxation's first steps, and DFT finished it. No distortion of lower symmetry was looked for, except any that an order of spins or orbitals brings, so the crystal may be unstable against one.", "The hull is built from a list of measured and predicted phases of these elements, in the same method. Most of those were relaxed by a learned potential and then loosely by DFT, which in a few left the potential's cell as it was.", "In our tests the cohesive energies of 22 transition metals missed by 0.4 eV per atom on average, and a compound carries its elements' errors in proportion.", "The states at the Fermi level are averaged over about 0.1 eV.", "A label such as Mo1 counts that element's sites, in the structure's order.", "The formation energy is relative to bcc Mo and ferromagnetic bcc Fe.", "Our list of phases has no other structure of this formula, so none was compared.", "r²SCAN puts the magnetic metals Cr, Fe and Co too low in energy beside many of their compounds, so one that has been made can seem unstable, most of all where that element is among its competing phases. In our tests, the formation energies of CoSb, Co₂P, Zr₂Co, HfCo₂, FeGe, FeSi and Cr₃Si lay about 0.1 to 0.2 eV per atom above measured ones, but those of Pt's alloys with Cr or Fe (CrPt₃, FePt, FePt₃ and Fe₃Pt) lay about as far below.", "r²SCAN can give a metal moments that are too large, or that the real one lacks, and can choose the wrong order."], "values": {"formation_energy_eV_per_atom": 0.137, "energy_above_hull_meV_per_atom": 137, "cohesive_energy_eV_per_atom": 5.08, "band_gap_eV": 0.0, "states_at_fermi_level_per_eV_per_atom": 0.95, "unenhanced_sommerfeld_coefficient_mJ_per_K2_per_mol_of_atoms": 2.24, "density_g_per_cm3": 9.5, "volume_Å3_per_atom": 13.77, "magnetic_order": "antiferromagnetic", "kind_of_order_is_decided_in_this_method": true, "net_moment_μB_per_formula_unit": 0.0, "dimensions_of_bonding": 3, "is_polar": false, "nearest_neighbours_Å": {"Mo–Mo": 2.35, "Fe–Fe": 2.39}, "neighbours": {"Mo1": "9 Mo (3 at 2.76 and 6 at 3.00 Å) and 6 Fe at 2.79 Å", "Mo2": "8 Mo (1 at 2.35, 1 at 2.51 and 6 at 3.00 Å) and 6 Fe at 2.70 Å", "Fe": "4 Fe at 2.39 Å and 8 Mo (4 at 2.70 and 4 at 2.79 Å) [icosahedron]"}, "lowest_mixture_of_other_formulas": [{"formula": "Mo", "share_of_atoms": 0.571}, {"formula": "Fe", "share_of_atoms": 0.429}], "energy_above_that_mixture_meV_per_atom": 137}, "structure": {"cell": {"a": 4.788, "c": 4.855}, "sites": [["Mo", "2c", "1/3", "2/3", 0], ["Mo", "2e", 0, 0, 0.2415], ["Fe", "3g", 0.5, 0, 0.5]], "relaxed_in": "r²SCAN", "before_relaxation": {"source": "a calculated one from the Alexandria database", "space_group": "P6/mmm", "cell": {"a": 4.768, "c": 4.847}, "sites": [["Mo", "2c", "1/3", "2/3", 0], ["Mo", "2e", 0, 0, 0.2465], ["Fe", "3g", 0.5, 0, 0.5]]}}, "notes_on_the_results": {"notes": ["The relaxed crystal is itself among the listed phases, one from Alexandria."]}, "run_times": {"relaxation_and_ground_state": ["The learned potential PET-OMat, first guess at the structure, which DFT may not use (7 atoms): 7 s on 4 vCPUs (AMD EPYC).", "r²SCAN single point, 9 runs: from 7 s (7 atoms, 5×5×5 k-mesh, spin-polarised) to 39 s (7 atoms, 8×8×8 k-mesh, spin-polarised, light settings) on 4 vCPUs (AMD EPYC), summing to 3.2 min.", "r²SCAN single point, 8 runs (14 atoms, spin-polarised): from 15 s to 26 s (both of those: 256 k-points, light settings) on 16 vCPUs (AMD EPYC), summing to 2.7 min.", "r²SCAN relaxation, 4 runs (spin-polarised): from 12 s (7 atoms, 8×8×8 k-mesh, 7 steps) to 43 s (14 atoms, 256 k-points, 6 steps) on 16 vCPUs (AMD EPYC), summing to 1.9 min.", "r²SCAN single point with band energies (14 atoms, 605 k-points, bands at 114 k-points, spin-polarised): 28 s on 16 vCPUs (AMD EPYC).", "Together these used 94 vCPU-minutes."]}}